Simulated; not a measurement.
{"formula": "TlCd(NO2)3", "space_group": "R3", "property": "point defect", "of": {"defect": "Tl on Cd's site"}, "method": {"name": "HSE06 supercell at one k-point, with the atoms held where r²SCAN left them after a search in PBEsol, and corrected for its size", "program": "VASP 6.6.1, with our DFT code for the band gap and the permittivities, and pydefect 0.10.1 for the correction"}, "notes": ["Charges from +1 to −1 were calculated, in a supercell of 88 atoms whose images lie 10.7 Å apart. There, at one mean-value k-point, away from Γ, VASP relaxed eleven defect structures with PBEsol, and then, with r²SCAN, the best at each charge that the defect held. A relaxation stops, often at its first step in the second functional, once it is predicted to gain under 4 meV more in the first or 8 meV in the second, and that gain is counted. One that runs out of steps may have up to 50 meV left. The size correction (after Kumagai and Oba) uses a static permittivity of 10.5 to 10.8 by axis.", "Only the nearest neighbours are listed, so longer bonds may be left out.", "In such a compound of Tl, HSE06's gap may be too wide as well as too narrow, and the levels' depths err with it.", "The remaining notes are on the crystal's structure and ground state.", "The gap of an oxide of Zn, Cd, In or tetravalent Sn in r²SCAN is often half the real one.", "With spin–orbit coupling a gap in r²SCAN is usually too narrow, so it needn't be nearer the real one than the gap without."], "caution": "Some of these results are doubtful; see the notes after them.", "structure": {"cell": {"a": 7.615, "c": 9.151}, "sites": [["Tl", "3a", 0, 0, 0], ["Cd", "3a", 0, 0, 0.4758], ["N", "9b", 0.1699, 0.7814, 0.32], ["O", "9b", 0.0013, 0.7671, 0.2945], ["O", "9b", 0.1119, 0.3764, 0.4265]], "relaxed_in": "r²SCAN", "starting_structure": "a calculated one from the Materials Project"}, "values": {"host_band_gap_eV": 3.85, "stable_charges": null, "transition_levels": [{"charges": "+1/-1", "above_valence_band_eV": null, "below_conduction_band_eV": null}]}, "ground_state": {"method": "r²SCAN", "program": "our DFT code", "energy_above_hull_meV_per_atom": 106, "magnetic_order": "none"}, "notes_on_the_results": {"notes": ["VASP then ran HSE06 on three of the defect's structures and on the perfect cell, with the atoms held. Those are the states that were stable in r²SCAN or might become so, and the hybrid hasn't tested any other charge. The valence-band top is the perfect cell's highest level, moved by r²SCAN's step from its k-point to the true top, and the gap of 3.9 eV is HSE06's by our DFT code. These values leave out spin–orbit coupling, which narrows the ground state's gap by 0.14 eV.", "The study in r²SCAN has these doubts. At a charge of −1, but for the move of the conduction-band bottom to HSE06's, electrons are bound hardly more deeply than in the perfect crystal, if at all, and may lie on the host. So that charge isn't counted. Whether a charge more negative than +1 is stable isn't known, since that turns on an energy that this method can't give. The hybrid ran only on its structures, so a level beside a charge of −1 isn't settled here either.", "As the Fermi level rises through the gap, the defect's charge seems to go from +1 to −1. (+1/−1) isn't settled, and came out 2.20 eV above the valence-band top and 1.65 eV below the conduction-band bottom. It takes more than one electron at once, but there the charge 0 lies 0.05 eV higher, so near that a negative U isn't shown.", "Counting from the valence-band top, the study from r²SCAN's energies, in the same gap, has (+1/−1) at 2.16 eV. Not all of that study's levels are settled.", "At a charge of +1, it has 6 O at 2.45 to 2.54 Å and 6 N at 2.46 to 2.92 Å, where Cd had 6 O at 2.43 to 2.59 Å and 6 N at 2.46 to 2.94 Å. At a charge of −1, it has 6 N at 2.70 to 3.15 Å and 6 O at 2.72 to 2.79 Å, where Cd had 6 O at 2.43 to 2.59 Å and 6 N at 2.46 to 2.94 Å.", "The remaining notes are on the crystal's structure and ground state.", "Learned potentials relaxed some other structures of this formula and put them higher, and DFT didn't calculate them, so one may still be lower."], "on_the_method": {"known_error": "This sort of defect wasn't checked systematically, but donors' levels deeper than 0.1 eV were 0.3 eV from measured ones on average, and anion vacancies' 0.5 eV."}}, "run_times": {"this_property": ["Our DFT code, r²SCAN single point (11 atoms, 250 k-points): 20 s on 4 vCPUs (Intel Xeon).", "Our DFT code, HSE06 single point with band energies (11 atoms, 54 k-points, bands at 2 k-points): 25 s on 16 vCPUs (AMD EPYC).", "Our DFT code, r²SCAN single point with band energies (11 atoms, 128 k-points, bands at 4 k-points): 13 s on 4 vCPUs (Intel Xeon).", "Our DFT code, r²SCAN DFPT Γ-point phonons, permittivity and Born charges with their ground state (11 atoms, 108 k-points, further k-points of its own for the field's response): 20 s on 16 vCPUs (AMD EPYC).", "pydefect, finite-size charge corrections, 12 runs: 2 to 3 s each on 4 vCPUs (AMD EPYC), summing to 31 s.", "Its runs, timed or not, include those on the perfect crystal, and the semilocal search for the defect's structures."]}}